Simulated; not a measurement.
{"material": "amorphous Al₀.₈Si₀.₂O₀.₉₇N₀.₄₂ on GaN", "family": "amorphous insulators on GaN and silicon carbide", "design": {"channel": "GaN", "host": "Al", "guest": "Si", "share": 0.2, "nitrogen": 0.3}, "what": "one periodic stack of amorphous Al₀.₈Si₀.₂O₀.₉₇N₀.₄₂ and GaN(0001), with two interfaces", "formula": "Al46Ga120H18N146O61Si11", "method": "Quenched from the melt with the learned potential PET-MAD, and partly relaxed in r²SCAN with the channel's inner planes held. The barriers use this stack's line-up, HSE06 edges for the channel, and dielectric-dependent PBE0 edges for the vibrating glass. The channel is two mirrored halves, whose backs are capped with hydrogen and face each other across a gap.", "check_against_measurements": {"summary": "Barriers for holes were compared with 18 photoemission values from three groups, mostly of simple oxides on GaN. A change of insulator within one group's values was 0.63 eV off, against 1.03 eV for predicting no change, but among the metal oxides alone it was hardly better than predicting no change. Barriers for electrons failed the same check (1.6 eV off, no better than no change), and oxynitrides, the interface's own dipole and the other properties are unchecked.", "properties": {"barrier for holes": {"bar": "missed, with an error in a change of 0.63 eV, where 0.5 was allowed and predicting no change gives 1.03", "least_change_taken_as_resolved": "0.65 eV"}}, "failed": {"barrier for electrons": "an error in a change of 1.63 eV, against a bar of 0.50 and 1.60 for predicting no change"}}, "known_limit": "Against 12 measured cases on GaN and SiC, ten of this method's conduction edges were within about 0.8 eV, as often high as low. MgO's was about 3 eV too low, and that of an oxide of Al and Ti 1.5 eV too high. So a change in the barrier for electrons between insulators was no better than predicting none.", "caveats": ["By our own rule, a cell is partly crystallised if its cations' strongest Bragg peak is over half a perfect crystal's. Glassy ones have 0.15 to 0.4 of it, and some lie between.", "The hybrid's gaps of these glasses can miss those of real films by about 2 eV either way. Silica's is 9.9 eV against a measured 8.9 (Afanas'ev and Stesmans, 2000), and MgO's barriers on GaN are 2.3 eV for holes and 0.1 for electrons, against a measured 1.2 and 2.8 (Supardan and colleagues, 2019)."], "against_photoemission": "This very pair wasn't compared. In the check's Al₂O₃ on GaN, the insulator's conduction edge over the channel's valence edge is 0.13 eV above the median of 3 series of measurements (whose values span 0.8 eV), and the barrier for holes is within 0.1 eV of the median of 2 series of measurements (whose values span 0.8 eV). Nitrogen moves the valence edge, and this design may miss by another amount.", "quench_ps": 13.8, "partly_crystallised": false, "strongest_bragg_peak_of_the_cations": 0.159, "barriers_ev": {"electrons": 2.554, "holes": 0.195}, "r2scan_gap_at_one_k_point_ev": 0.877, "largest_force_left_ev_angstrom": 0.109, "structure_from_learned_potential": {"lattice_angstrom": [[9.567, 5.524, 0.0], [-9.567, 5.524, 0.0], [0.0, 0.0, 47.779]], "sites_fractional": [["Ga", 0.0104, 0.5064, 0.5905], ["Ga", 0.1665, 0.8363, 0.588], ["Ga", 0.0045, 0.0103, 0.5863], ["Ga", 0.1717, 0.3323, 0.5898], ["Ga", 0.3367, 0.6716, 0.5861], ["Ga", 0.3365, 0.1713, 0.5841], ["Ga", 0.5056, 0.5041, 0.5856], ["Ga", 0.672, 0.8346, 0.5889], ["Ga", 0.4962, 0.0032, 0.5845], ["Ga", 0.67, 0.3399, 0.5842], ["Ga", 0.835, 0.6657, 0.5858], ["Ga", 0.833, 0.1623, 0.5885], ["N", 0.1688, 0.6696, 0.5739], ["N", 0.3309, 0.0021, 0.5718], ["N", 0.1721, 0.1736, 0.5724], ["N", 0.3353, 0.5019, 0.574], ["N", 0.5058, 0.8385, 0.5746], ["N", 0.5035, 0.3372, 0.5719], ["N", 0.6699, 0.6707, 0.5733], ["N", 0.831, 1.0, 0.5734], ["N", 0.6709, 0.17, 0.5738], ["N", 0.8438, 0.5028, 0.574], ["N", 0.9987, 0.8378, 0.5744], ["N", 0.0022, 0.3331, 0.5775], ["Ga", 0.1664, 0.667, 0.5332], ["Ga", 0.3323, 0.9997, 0.5319], ["Ga", 0.1672, 0.1682, 0.5323], ["Ga", 0.333, 0.4995, 0.5331], ["Ga", 0.5013, 0.8336, 0.5331], ["Ga", 0.5001, 0.3338, 0.5317], ["Ga", 0.667, 0.6677, 0.5326], ["Ga", 0.8323, 0.9996, 0.5329], ["Ga", 0.6678, 0.167, 0.5327], ["Ga", 0.836, 0.5009, 0.5328], ["Ga", 0.0003, 0.8344, 0.5332], ["Ga", 0.0006, 0.3335, 0.5343], ["N", 0.0, 0.5, 0.5195], ["N", 0.1667, 0.8333, 0.5195], ["N", 0.0, 0.0, 0.5195], ["N", 0.1667, 0.3333, 0.5195], ["N", 0.3333, 0.6667, 0.5195], ["N", 0.3333, 0.1667, 0.5195], ["N", 0.5, 0.5, 0.5195], ["N", 0.6667, 0.8333, 0.5195], ["N", 0.5, 0.0, 0.5195], ["N", 0.6667, 0.3333, 0.5195], ["N", 0.8333, 0.6667, 0.5195], ["N", 0.8333, 0.1667, 0.5195], ["Ga", 0.0, 0.5, 0.4785], ["Ga", 0.1667, 0.8333, 0.4785], ["Ga", 0.0, 0.0, 0.4785], ["Ga", 0.1667, 0.3333, 0.4785], ["Ga", 0.3333, 0.6667, 0.4785], ["Ga", 0.3333, 0.1667, 0.4785], ["Ga", 0.5, 0.5, 0.4785], ["Ga", 0.6667, 0.8333, 0.4785], ["Ga", 0.5, 0.0, 0.4785], ["Ga", 0.6667, 0.3333, 0.4785], ["Ga", 0.8333, 0.6667, 0.4785], ["Ga", 0.8333, 0.1667, 0.4785], ["N", 0.1667, 0.6667, 0.4651], ["N", 0.3333, 1.0, 0.4651], ["N", 0.1667, 0.1667, 0.4651], ["N", 0.3333, 0.5, 0.4651], ["N", 0.5, 0.8333, 0.4651], ["N", 0.5, 0.3333, 0.4651], ["N", 0.6667, 0.6667, 0.4651], ["N", 0.8333, 1.0, 0.4651], ["N", 0.6667, 0.1667, 0.4651], ["N", 0.8333, 0.5, 0.4651], ["N", 0.0, 0.8333, 0.4651], ["N", 1.0, 0.3333, 0.4651], ["Ga", 0.1667, 0.6667, 0.4242], ["Ga", 0.3333, 1.0, 0.4242], ["Ga", 0.1667, 0.1667, 0.4242], ["Ga", 0.3333, 0.5, 0.4242], ["Ga", 0.5, 0.8333, 0.4242], ["Ga", 0.5, 0.3333, 0.4242], ["Ga", 0.6667, 0.6667, 0.4242], ["Ga", 0.8333, 1.0, 0.4242], ["Ga", 0.6667, 0.1667, 0.4242], ["Ga", 0.8333, 0.5, 0.4242], ["Ga", 0.0, 0.8333, 0.4242], ["Ga", 1.0, 0.3333, 0.4242], ["N", 0.0, 0.5, 0.4108], ["N", 0.1667, 0.8333, 0.4108], ["N", 0.0, 0.0, 0.4108], ["N", 0.1667, 0.3333, 0.4108], ["N", 0.3333, 0.6667, 0.4108], ["N", 0.3333, 0.1667, 0.4108], ["N", 0.5, 0.5, 0.4108], ["N", 0.6667, 0.8333, 0.4108], ["N", 0.5, 0.0, 0.4108], ["N", 0.6667, 0.3333, 0.4108], ["N", 0.8333, 0.6667, 0.4108], ["N", 0.8333, 0.1667, 0.4108], ["Ga", 0.0, 0.5, 0.3698], ["Ga", 0.1667, 0.8333, 0.3698], ["Ga", 0.0, 0.0, 0.3698], ["Ga", 0.1667, 0.3333, 0.3698], ["Ga", 0.3333, 0.6667, 0.3698], ["Ga", 0.3333, 0.1667, 0.3698], ["Ga", 0.5, 0.5, 0.3698], ["Ga", 0.6667, 0.8333, 0.3698], ["Ga", 0.5, 0.0, 0.3698], ["Ga", 0.6667, 0.3333, 0.3698], ["Ga", 0.8333, 0.6667, 0.3698], ["Ga", 0.8333, 0.1667, 0.3698], ["N", 0.1667, 0.6667, 0.3564], ["N", 0.3333, 1.0, 0.3564], ["N", 0.1667, 0.1667, 0.3564], ["N", 0.3333, 0.5, 0.3564], ["N", 0.5, 0.8333, 0.3564], ["N", 0.5, 0.3333, 0.3564], ["N", 0.6667, 0.6667, 0.3564], ["N", 0.8333, 1.0, 0.3564], ["N", 0.6667, 0.1667, 0.3564], ["N", 0.8333, 0.5, 0.3564], ["N", 0.0, 0.8333, 0.3564], ["N", 1.0, 0.3333, 0.3564], ["H", 0.3333, 1.0, 0.3351], ["H", 0.1667, 0.1667, 0.3351], ["H", 0.3333, 0.5, 0.3351], ["H", 0.5, 0.8333, 0.3351], ["H", 0.6667, 0.6667, 0.3351], ["H", 0.6667, 0.1667, 0.3351], ["H", 0.8333, 0.5, 0.3351], ["H", 0.0, 0.8333, 0.3351], ["H", 1.0, 0.3333, 0.3351], ["Ga", 0.0012, 0.5019, 0.0], ["Ga", 0.1623, 0.8314, 0.0011], ["Ga", 0.989, 0.9902, 0.0006], ["Ga", 0.1671, 0.3322, 0.0004], ["Ga", 0.332, 0.6761, 0.0013], ["Ga", 0.3269, 0.1616, 0.9998], ["Ga", 0.5039, 0.5037, 0.007], ["Ga", 0.6631, 0.8372, 0.003], ["Ga", 0.5014, 0.0059, 0.998], ["Ga", 0.6716, 0.3366, 0.0007], ["Ga", 0.8303, 0.6652, 0.0007], ["Ga", 0.8394, 0.1729, 0.9946], ["N", 0.1637, 0.6665, 0.0147], ["N", 0.3329, 0.9991, 0.0132], ["N", 0.1592, 0.1624, 0.0131], ["N", 0.3339, 0.504, 0.012], ["N", 0.4989, 0.8395, 0.0144], ["N", 0.4976, 0.3321, 0.0131], ["N", 0.666, 0.6717, 0.0157], ["N", 0.8321, 0.006, 0.0127], ["N", 0.6712, 0.1682, 0.0125], ["N", 0.837, 0.5029, 0.0143], ["N", 0.9958, 0.8307, 0.0147], ["N", 0.0022, 0.3347, 0.0124], ["Ga", 0.1655, 0.6665, 0.0549], ["Ga", 0.3341, 0.9994, 0.054], ["Ga", 0.1655, 0.1656, 0.0543], ["Ga", 0.3318, 0.5006, 0.0549], ["Ga", 0.4999, 0.8351, 0.0548], ["Ga", 0.4999, 0.3312, 0.055], ["Ga", 0.6685, 0.6687, 0.0561], ["Ga", 0.8342, 0.0026, 0.054], ["Ga", 0.6678, 0.1659, 0.0534], ["Ga", 0.8344, 0.5006, 0.0547], ["Ga", 0.9998, 0.833, 0.0549], ["Ga", 0.9988, 0.3327, 0.0536], ["N", 0.0, 0.5, 0.0678], ["N", 0.1667, 0.8333, 0.0678], ["N", 0.0, 0.0, 0.0678], ["N", 0.1667, 0.3333, 0.0678], ["N", 0.3333, 0.6667, 0.0678], ["N", 0.3333, 0.1667, 0.0678], ["N", 0.5, 0.5, 0.0678], ["N", 0.6667, 0.8333, 0.0678], ["N", 0.5, 0.0, 0.0678], ["N", 0.6667, 0.3333, 0.0678], ["N", 0.8333, 0.6667, 0.0678], ["N", 0.8333, 0.1667, 0.0678], ["Ga", 0.0, 0.5, 0.1087], ["Ga", 0.1667, 0.8333, 0.1087], ["Ga", 0.0, 0.0, 0.1087], ["Ga", 0.1667, 0.3333, 0.1087], ["Ga", 0.3333, 0.6667, 0.1087], ["Ga", 0.3333, 0.1667, 0.1087], ["Ga", 0.5, 0.5, 0.1087], ["Ga", 0.6667, 0.8333, 0.1087], ["Ga", 0.5, 0.0, 0.1087], ["Ga", 0.6667, 0.3333, 0.1087], ["Ga", 0.8333, 0.6667, 0.1087], ["Ga", 0.8333, 0.1667, 0.1087], ["N", 0.1667, 0.6667, 0.1221], ["N", 0.3333, 1.0, 0.1221], ["N", 0.1667, 0.1667, 0.1221], ["N", 0.3333, 0.5, 0.1221], ["N", 0.5, 0.8333, 0.1221], ["N", 0.5, 0.3333, 0.1221], ["N", 0.6667, 0.6667, 0.1221], ["N", 0.8333, 1.0, 0.1221], ["N", 0.6667, 0.1667, 0.1221], ["N", 0.8333, 0.5, 0.1221], ["N", 0.0, 0.8333, 0.1221], ["N", 1.0, 0.3333, 0.1221], ["Ga", 0.1667, 0.6667, 0.1631], ["Ga", 0.3333, 1.0, 0.1631], ["Ga", 0.1667, 0.1667, 0.1631], ["Ga", 0.3333, 0.5, 0.1631], ["Ga", 0.5, 0.8333, 0.1631], ["Ga", 0.5, 0.3333, 0.1631], ["Ga", 0.6667, 0.6667, 0.1631], ["Ga", 0.8333, 1.0, 0.1631], ["Ga", 0.6667, 0.1667, 0.1631], ["Ga", 0.8333, 0.5, 0.1631], ["Ga", 0.0, 0.8333, 0.1631], ["Ga", 1.0, 0.3333, 0.1631], ["N", 0.0, 0.5, 0.1765], ["N", 0.1667, 0.8333, 0.1765], ["N", 0.0, 0.0, 0.1765], ["N", 0.1667, 0.3333, 0.1765], ["N", 0.3333, 0.6667, 0.1765], ["N", 0.3333, 0.1667, 0.1765], ["N", 0.5, 0.5, 0.1765], ["N", 0.6667, 0.8333, 0.1765], ["N", 0.5, 0.0, 0.1765], ["N", 0.6667, 0.3333, 0.1765], ["N", 0.8333, 0.6667, 0.1765], ["N", 0.8333, 0.1667, 0.1765], ["Ga", 0.0, 0.5, 0.2174], ["Ga", 0.1667, 0.8333, 0.2174], ["Ga", 0.0, 0.0, 0.2174], ["Ga", 0.1667, 0.3333, 0.2174], ["Ga", 0.3333, 0.6667, 0.2174], ["Ga", 0.3333, 0.1667, 0.2174], ["Ga", 0.5, 0.5, 0.2174], ["Ga", 0.6667, 0.8333, 0.2174], ["Ga", 0.5, 0.0, 0.2174], ["Ga", 0.6667, 0.3333, 0.2174], ["Ga", 0.8333, 0.6667, 0.2174], ["Ga", 0.8333, 0.1667, 0.2174], ["N", 0.1667, 0.6667, 0.2308], ["N", 0.3333, 1.0, 0.2308], ["N", 0.1667, 0.1667, 0.2308], ["N", 0.3333, 0.5, 0.2308], ["N", 0.5, 0.8333, 0.2308], ["N", 0.5, 0.3333, 0.2308], ["N", 0.6667, 0.6667, 0.2308], ["N", 0.8333, 1.0, 0.2308], ["N", 0.6667, 0.1667, 0.2308], ["N", 0.8333, 0.5, 0.2308], ["N", 0.0, 0.8333, 0.2308], ["N", 1.0, 0.3333, 0.2308], ["H", 0.3333, 1.0, 0.2522], ["H", 0.1667, 0.1667, 0.2522], ["H", 0.3333, 0.5, 0.2522], ["H", 0.5, 0.8333, 0.2522], ["H", 0.6667, 0.6667, 0.2522], ["H", 0.6667, 0.1667, 0.2522], ["H", 0.8333, 0.5, 0.2522], ["H", 0.0, 0.8333, 0.2522], ["H", 1.0, 0.3333, 0.2522], ["O", 0.2238, 0.9792, 0.8715], ["O", 0.7121, 0.1417, 0.705], ["N", 0.8339, 0.6404, 0.7205], ["O", 0.2402, 0.9733, 0.9208], ["O", 0.2324, 0.378, 0.6289], ["Si", 0.7455, 0.4975, 0.9463], ["O", 0.7829, 0.9871, 0.9112], ["O", 0.3563, 0.3143, 0.9204], ["O", 0.5643, 0.1975, 0.917], ["O", 0.0076, 0.098, 0.6191], ["O", 0.7561, 0.1212, 0.6289], ["Al", 0.4891, 0.7403, 0.6491], ["Al", 0.3123, 0.7373, 0.7917], ["N", 0.6958, 0.3475, 0.9622], ["O", 0.751, 0.8434, 0.711], ["Al", 0.5428, 0.0118, 0.6929], ["O", 0.0399, 0.9631, 0.7129], ["Al", 0.0894, 0.4601, 0.8188], ["Si", 0.9435, 0.747, 0.8417], ["Al", 0.7147, 0.2957, 0.6917], ["N", 0.8646, 0.2056, 0.9539], ["O", 0.3142, 0.7095, 0.8732], ["O", 0.3485, 0.6714, 0.6247], ["N", 0.2532, 0.0, 0.6731], ["O", 0.8649, 0.3933, 0.723], ["Al", 0.4049, 0.0853, 0.9369], ["Si", 0.2334, 0.23, 0.9422], ["Al", 0.9738, 0.7778, 0.7002], ["Al", 0.8424, 0.5075, 0.799], ["Si", 0.392, 0.5047, 0.8018], ["O", 0.1655, 0.2052, 0.7625], ["O", 0.4414, 0.0084, 0.7238], ["Al", 0.1624, 0.6483, 0.8556], ["Al", 0.3724, 0.3483, 0.6393], ["N", 0.4892, 0.7624, 0.9146], ["O", 0.5081, 0.549, 0.8297], ["Si", 0.7813, 0.4797, 0.7317], ["O", 0.9609, 0.1838, 0.718], ["O", 0.6604, 0.135, 0.8156], ["Si", 0.4895, 0.3799, 0.7029], ["Al", 0.6908, 0.6671, 0.7071], ["Al", 0.2155, 0.5176, 0.645], ["N", 0.3506, 0.2332, 0.7198], ["N", 0.7466, 0.1474, 0.7644], ["O", 0.0842, 0.434, 0.6751], ["O", 0.0447, 0.5188, 0.9614], ["N", 0.5117, 0.5321, 0.7151], ["O", 0.7276, 0.8249, 0.8062], ["Si", 0.8203, 0.6719, 0.8962], ["O", 0.809, 0.6319, 0.624], ["Al", 0.7294, 0.2975, 0.8329], ["O", 0.2162, 0.5571, 0.9247], ["Al", 0.8297, 0.2162, 0.7327], ["Al", 0.6713, 0.4835, 0.6449], ["Si", 0.7207, 0.98, 0.6492], ["N", 0.4404, 0.4293, 0.7766], ["N", 0.7674, 0.5106, 0.9119], ["Al", 0.8339, 0.1971, 0.7975], ["O", 0.1254, 0.8079, 0.9629], ["O", 0.5092, 0.1983, 0.7705], ["Al", 0.7713, 0.792, 0.9476], ["O", 0.1866, 0.6523, 0.8188], ["Al", 0.1029, 0.3164, 0.6977], ["Al", 0.6466, 0.3409, 0.8925], ["Al", 0.1352, 0.0571, 0.8581], ["O", 0.7507, 0.4692, 0.766], ["O", 0.4441, 0.9118, 0.7785], ["Al", 0.3094, 0.3412, 0.7463], ["Al", 0.502, 0.8426, 0.9478], ["Al", 0.1162, 0.2368, 0.7936], ["N", 0.1882, 0.8692, 0.6253], ["O", 0.2282, 0.7082, 0.7601], ["O", 0.2399, 0.4233, 0.7212], ["O", 0.0857, 0.4601, 0.8568], ["O", 0.8623, 0.0415, 0.6695], ["Al", 0.8968, 0.0015, 0.7067], ["Al", 0.9894, 0.5283, 0.6641], ["Al", 0.3849, 0.5908, 0.7079], ["Al", 0.3725, 0.8371, 0.7423], ["N", 0.9499, 0.1371, 0.8095], ["N", 0.7914, 0.6483, 0.8612], ["Al", 0.6317, 0.1783, 0.6364], ["N", 0.9903, 0.9192, 0.8394], ["O", 0.0828, 0.1054, 0.9294], ["Al", 0.9258, 0.127, 0.925], ["Al", 0.5803, 0.0854, 0.7816], ["O", 0.5229, 0.488, 0.624], ["Al", 0.1336, 0.3557, 0.8765], ["N", 0.1942, 0.2344, 0.8665], ["O", 0.9417, 0.9179, 0.9628], ["O", 0.6231, 0.8143, 0.8593], ["N", 0.5667, 0.9103, 0.6663], ["Al", 0.3609, 0.3491, 0.8845], ["Si", 0.3414, 0.6375, 0.9], ["Al", 0.105, 0.9495, 0.9452], ["Al", 0.0205, 0.0618, 0.6531], ["O", 0.063, 0.7305, 0.8621], ["Al", 0.6835, 0.1898, 0.9452], ["O", 0.4327, 0.6764, 0.8016], ["Si", 0.1451, 0.8508, 0.8938], ["O", 0.029, 0.2967, 0.9082], ["O", 0.3353, 0.7371, 0.965], ["Al", 0.0724, 0.3978, 0.9402], ["N", 0.9038, 0.3851, 0.8096], ["N", 0.7658, 0.6357, 0.9636], ["N", 0.5194, 0.0212, 0.9573], ["O", 0.8032, 0.4293, 0.6669], ["N", 0.0594, 0.7046, 0.6778], ["O", 0.4809, 0.0442, 0.6217], ["O", 0.6962, 0.628, 0.6696], ["O", 0.9809, 0.8123, 0.9053], ["Al", 0.6283, 0.5021, 0.8449], ["Al", 0.8003, 0.7594, 0.6452], ["Al", 0.6521, 0.8371, 0.8944], ["O", 0.1549, 0.7286, 0.9102], ["O", 0.727, 0.7337, 0.9117], ["O", 0.48, 0.3597, 0.6686], ["O", 0.1408, 0.1939, 0.6781], ["N", 0.2169, 0.4127, 0.807], ["N", 0.6859, 0.8294, 0.6301], ["O", 0.4264, 0.7574, 0.7186], ["Al", 0.4732, 0.1782, 0.7341], ["O", 0.1809, 0.3306, 0.9599], ["Al", 0.8812, 0.9581, 0.8175], ["O", 0.9339, 0.6745, 0.8121], ["Al", 0.5702, 0.376, 0.7833], ["N", 0.6193, 0.3489, 0.7169], ["Si", 0.116, 0.8485, 0.6569], ["Al", 0.2074, 0.0933, 0.6979], ["O", 0.5712, 0.1645, 0.6706], ["O", 0.3331, 0.187, 0.6238], ["Al", 0.5828, 0.7425, 0.8267], ["O", 0.0573, 0.5197, 0.6293], ["N", 0.6634, 0.4097, 0.8173], ["O", 0.3211, 0.4884, 0.8861], ["O", 0.5303, 0.3881, 0.874], ["Al", 0.3321, 0.0358, 0.6383], ["O", 0.6603, 0.3376, 0.6232], ["N", 0.9722, 0.8777, 0.6599], ["O", 0.733, 0.3021, 0.8682], ["N", 0.2881, 0.1327, 0.9614], ["O", 0.6442, 0.8253, 0.9641], ["Al", 0.1733, 0.685, 0.9445], ["O", 0.3688, 0.5911, 0.6702]]}, "structure_after_r2scan": {"lattice_angstrom": [[9.567, 5.524, 0.0], [-9.567, 5.524, 0.0], [0.0, 0.0, 47.779]], "sites_fractional": [["Ga", 0.0093, 0.5027, 0.5908], ["Ga", 0.1653, 0.833, 0.5881], ["Ga", 0.0036, 0.0071, 0.5864], ["Ga", 0.1695, 0.3274, 0.5902], ["Ga", 0.3355, 0.6677, 0.5866], ["Ga", 0.3355, 0.1678, 0.5842], ["Ga", 0.504, 0.5001, 0.586], ["Ga", 0.6703, 0.8307, 0.5892], ["Ga", 0.4948, 0.0001, 0.5845], ["Ga", 0.6689, 0.3359, 0.5845], ["Ga", 0.8336, 0.6621, 0.5862], ["Ga", 0.8316, 0.1581, 0.5888], ["N", 0.1679, 0.6662, 0.5741], ["N", 0.3298, 0.9991, 0.5717], ["N", 0.1713, 0.1705, 0.5724], ["N", 0.3339, 0.4981, 0.5742], ["N", 0.5044, 0.8353, 0.5747], ["N", 0.5029, 0.3341, 0.5719], ["N", 0.6683, 0.6668, 0.5734], ["N", 0.8299, 0.9965, 0.5735], ["N", 0.67, 0.1667, 0.5737], ["N", 0.8426, 0.4995, 0.574], ["N", 0.9972, 0.8346, 0.5745], ["N", 0.0009, 0.3295, 0.5775], ["Ga", 0.1664, 0.6665, 0.5335], ["Ga", 0.3321, 0.9995, 0.532], ["Ga", 0.1672, 0.168, 0.5324], ["Ga", 0.3329, 0.4991, 0.5334], ["Ga", 0.5011, 0.8332, 0.5333], ["Ga", 0.5001, 0.3336, 0.5319], ["Ga", 0.6668, 0.6673, 0.5329], ["Ga", 0.8322, 0.9993, 0.5331], ["Ga", 0.6678, 0.1667, 0.5329], ["Ga", 0.836, 0.5005, 0.5331], ["Ga", 0.0, 0.8341, 0.5334], ["Ga", 0.0005, 0.3331, 0.5346], ["N", 0.0, 0.5, 0.5195], ["N", 0.1667, 0.8333, 0.5195], ["N", 0.0, 0.0, 0.5195], ["N", 0.1667, 0.3333, 0.5195], ["N", 0.3333, 0.6667, 0.5195], ["N", 0.3333, 0.1667, 0.5195], ["N", 0.5, 0.5, 0.5195], ["N", 0.6667, 0.8333, 0.5195], ["N", 0.5, 0.0, 0.5195], ["N", 0.6667, 0.3333, 0.5195], ["N", 0.8333, 0.6667, 0.5195], ["N", 0.8333, 0.1667, 0.5195], ["Ga", 0.0, 0.5, 0.4785], ["Ga", 0.1667, 0.8333, 0.4785], ["Ga", 0.0, 0.0, 0.4785], ["Ga", 0.1667, 0.3333, 0.4785], ["Ga", 0.3333, 0.6667, 0.4785], ["Ga", 0.3333, 0.1667, 0.4785], ["Ga", 0.5, 0.5, 0.4785], ["Ga", 0.6667, 0.8333, 0.4785], ["Ga", 0.5, 0.0, 0.4785], ["Ga", 0.6667, 0.3333, 0.4785], ["Ga", 0.8333, 0.6667, 0.4785], ["Ga", 0.8333, 0.1667, 0.4785], ["N", 0.1667, 0.6667, 0.4651], ["N", 0.3333, 1.0, 0.4651], ["N", 0.1667, 0.1667, 0.4651], ["N", 0.3333, 0.5, 0.4651], ["N", 0.5, 0.8333, 0.4651], ["N", 0.5, 0.3333, 0.4651], ["N", 0.6667, 0.6667, 0.4651], ["N", 0.8333, 1.0, 0.4651], ["N", 0.6667, 0.1667, 0.4651], ["N", 0.8333, 0.5, 0.4651], ["N", 0.0, 0.8333, 0.4651], ["N", 1.0, 0.3333, 0.4651], ["Ga", 0.1667, 0.6667, 0.4242], ["Ga", 0.3333, 1.0, 0.4242], ["Ga", 0.1667, 0.1667, 0.4242], ["Ga", 0.3333, 0.5, 0.4242], ["Ga", 0.5, 0.8333, 0.4242], ["Ga", 0.5, 0.3333, 0.4242], ["Ga", 0.6667, 0.6667, 0.4242], ["Ga", 0.8333, 1.0, 0.4242], ["Ga", 0.6667, 0.1667, 0.4242], ["Ga", 0.8333, 0.5, 0.4242], ["Ga", 0.0, 0.8333, 0.4242], ["Ga", 1.0, 0.3333, 0.4242], ["N", 0.0, 0.5, 0.4108], ["N", 0.1667, 0.8333, 0.4108], ["N", 0.0, 0.0, 0.4108], ["N", 0.1667, 0.3333, 0.4108], ["N", 0.3333, 0.6667, 0.4108], ["N", 0.3333, 0.1667, 0.4108], ["N", 0.5, 0.5, 0.4108], ["N", 0.6667, 0.8333, 0.4108], ["N", 0.5, 0.0, 0.4108], ["N", 0.6667, 0.3333, 0.4108], ["N", 0.8333, 0.6667, 0.4108], ["N", 0.8333, 0.1667, 0.4108], ["Ga", 0.0, 0.5, 0.3698], ["Ga", 0.1667, 0.8333, 0.3698], ["Ga", 0.0, 0.0, 0.3698], ["Ga", 0.1667, 0.3333, 0.3698], ["Ga", 0.3333, 0.6667, 0.3698], ["Ga", 0.3333, 0.1667, 0.3698], ["Ga", 0.5, 0.5, 0.3698], ["Ga", 0.6667, 0.8333, 0.3698], ["Ga", 0.5, 0.0, 0.3698], ["Ga", 0.6667, 0.3333, 0.3698], ["Ga", 0.8333, 0.6667, 0.3698], ["Ga", 0.8333, 0.1667, 0.3698], ["N", 0.1667, 0.6667, 0.3564], ["N", 0.3333, 1.0, 0.3564], ["N", 0.1667, 0.1667, 0.3564], ["N", 0.3333, 0.5, 0.3564], ["N", 0.5, 0.8333, 0.3564], ["N", 0.5, 0.3333, 0.3564], ["N", 0.6667, 0.6667, 0.3564], ["N", 0.8333, 1.0, 0.3564], ["N", 0.6667, 0.1667, 0.3564], ["N", 0.8333, 0.5, 0.3564], ["N", 0.0, 0.8333, 0.3564], ["N", 1.0, 0.3333, 0.3564], ["H", 0.3333, 1.0, 0.3351], ["H", 0.1667, 0.1667, 0.3351], ["H", 0.3333, 0.5, 0.3351], ["H", 0.5, 0.8333, 0.3351], ["H", 0.6667, 0.6667, 0.3351], ["H", 0.6667, 0.1667, 0.3351], ["H", 0.8333, 0.5, 0.3351], ["H", 0.0, 0.8333, 0.3351], ["H", 1.0, 0.3333, 0.3351], ["Ga", 0.0005, 0.4998, 0.9997], ["Ga", 0.1604, 0.8288, 0.0002], ["Ga", 0.9875, 0.9871, 0.9999], ["Ga", 0.1658, 0.3294, 0.0], ["Ga", 0.3309, 0.674, 0.0011], ["Ga", 0.3251, 0.1593, 0.9994], ["Ga", 0.5042, 0.503, 0.0059], ["Ga", 0.6617, 0.8361, 0.0029], ["Ga", 0.4995, 0.0033, 0.9977], ["Ga", 0.6704, 0.3338, 0.0006], ["Ga", 0.8278, 0.6623, 0.0007], ["Ga", 0.8385, 0.1711, 0.9942], ["N", 0.1628, 0.665, 0.0145], ["N", 0.3309, 0.9966, 0.013], ["N", 0.1576, 0.16, 0.013], ["N", 0.333, 0.5019, 0.0118], ["N", 0.4973, 0.8376, 0.0144], ["N", 0.4967, 0.3308, 0.0129], ["N", 0.6652, 0.671, 0.0158], ["N", 0.8318, 0.0041, 0.0125], ["N", 0.6701, 0.1657, 0.0125], ["N", 0.8362, 0.5008, 0.0143], ["N", 0.9947, 0.8283, 0.0144], ["N", 0.0014, 0.3329, 0.0123], ["Ga", 0.1652, 0.6665, 0.0546], ["Ga", 0.3336, 0.9989, 0.0538], ["Ga", 0.1651, 0.1652, 0.054], ["Ga", 0.3318, 0.5004, 0.0546], ["Ga", 0.4997, 0.835, 0.0547], ["Ga", 0.4997, 0.3312, 0.0546], ["Ga", 0.6682, 0.6685, 0.0559], ["Ga", 0.8343, 0.0026, 0.0537], ["Ga", 0.6677, 0.1654, 0.0532], ["Ga", 0.8346, 0.5005, 0.0545], ["Ga", 0.9998, 0.8329, 0.0546], ["Ga", 0.9987, 0.3325, 0.0534], ["N", 0.0, 0.5, 0.0678], ["N", 0.1667, 0.8333, 0.0678], ["N", 0.0, 0.0, 0.0678], ["N", 0.1667, 0.3333, 0.0678], ["N", 0.3333, 0.6667, 0.0678], ["N", 0.3333, 0.1667, 0.0678], ["N", 0.5, 0.5, 0.0678], ["N", 0.6667, 0.8333, 0.0678], ["N", 0.5, 0.0, 0.0678], ["N", 0.6667, 0.3333, 0.0678], ["N", 0.8333, 0.6667, 0.0678], ["N", 0.8333, 0.1667, 0.0678], ["Ga", 0.0, 0.5, 0.1087], ["Ga", 0.1667, 0.8333, 0.1087], ["Ga", 0.0, 0.0, 0.1087], ["Ga", 0.1667, 0.3333, 0.1087], ["Ga", 0.3333, 0.6667, 0.1087], ["Ga", 0.3333, 0.1667, 0.1087], ["Ga", 0.5, 0.5, 0.1087], ["Ga", 0.6667, 0.8333, 0.1087], ["Ga", 0.5, 0.0, 0.1087], ["Ga", 0.6667, 0.3333, 0.1087], ["Ga", 0.8333, 0.6667, 0.1087], ["Ga", 0.8333, 0.1667, 0.1087], ["N", 0.1667, 0.6667, 0.1221], ["N", 0.3333, 1.0, 0.1221], ["N", 0.1667, 0.1667, 0.1221], ["N", 0.3333, 0.5, 0.1221], ["N", 0.5, 0.8333, 0.1221], ["N", 0.5, 0.3333, 0.1221], ["N", 0.6667, 0.6667, 0.1221], ["N", 0.8333, 1.0, 0.1221], ["N", 0.6667, 0.1667, 0.1221], ["N", 0.8333, 0.5, 0.1221], ["N", 0.0, 0.8333, 0.1221], ["N", 1.0, 0.3333, 0.1221], ["Ga", 0.1667, 0.6667, 0.1631], ["Ga", 0.3333, 1.0, 0.1631], ["Ga", 0.1667, 0.1667, 0.1631], ["Ga", 0.3333, 0.5, 0.1631], ["Ga", 0.5, 0.8333, 0.1631], ["Ga", 0.5, 0.3333, 0.1631], ["Ga", 0.6667, 0.6667, 0.1631], ["Ga", 0.8333, 1.0, 0.1631], ["Ga", 0.6667, 0.1667, 0.1631], ["Ga", 0.8333, 0.5, 0.1631], ["Ga", 0.0, 0.8333, 0.1631], ["Ga", 1.0, 0.3333, 0.1631], ["N", 0.0, 0.5, 0.1765], ["N", 0.1667, 0.8333, 0.1765], ["N", 0.0, 0.0, 0.1765], ["N", 0.1667, 0.3333, 0.1765], ["N", 0.3333, 0.6667, 0.1765], ["N", 0.3333, 0.1667, 0.1765], ["N", 0.5, 0.5, 0.1765], ["N", 0.6667, 0.8333, 0.1765], ["N", 0.5, 0.0, 0.1765], ["N", 0.6667, 0.3333, 0.1765], ["N", 0.8333, 0.6667, 0.1765], ["N", 0.8333, 0.1667, 0.1765], ["Ga", 0.0, 0.5, 0.2174], ["Ga", 0.1667, 0.8333, 0.2174], ["Ga", 0.0, 0.0, 0.2174], ["Ga", 0.1667, 0.3333, 0.2174], ["Ga", 0.3333, 0.6667, 0.2174], ["Ga", 0.3333, 0.1667, 0.2174], ["Ga", 0.5, 0.5, 0.2174], ["Ga", 0.6667, 0.8333, 0.2174], ["Ga", 0.5, 0.0, 0.2174], ["Ga", 0.6667, 0.3333, 0.2174], ["Ga", 0.8333, 0.6667, 0.2174], ["Ga", 0.8333, 0.1667, 0.2174], ["N", 0.1667, 0.6667, 0.2308], ["N", 0.3333, 1.0, 0.2308], ["N", 0.1667, 0.1667, 0.2308], ["N", 0.3333, 0.5, 0.2308], ["N", 0.5, 0.8333, 0.2308], ["N", 0.5, 0.3333, 0.2308], ["N", 0.6667, 0.6667, 0.2308], ["N", 0.8333, 1.0, 0.2308], ["N", 0.6667, 0.1667, 0.2308], ["N", 0.8333, 0.5, 0.2308], ["N", 0.0, 0.8333, 0.2308], ["N", 1.0, 0.3333, 0.2308], ["H", 0.3333, 1.0, 0.2522], ["H", 0.1667, 0.1667, 0.2522], ["H", 0.3333, 0.5, 0.2522], ["H", 0.5, 0.8333, 0.2522], ["H", 0.6667, 0.6667, 0.2522], ["H", 0.6667, 0.1667, 0.2522], ["H", 0.8333, 0.5, 0.2522], ["H", 0.0, 0.8333, 0.2522], ["H", 1.0, 0.3333, 0.2522], ["O", 0.2244, 0.973, 0.8708], ["O", 0.7066, 0.1323, 0.7053], ["N", 0.83, 0.6296, 0.7211], ["O", 0.2371, 0.9706, 0.9202], ["O", 0.2318, 0.3726, 0.629], ["Si", 0.74, 0.491, 0.9466], ["O", 0.777, 0.9871, 0.9097], ["O", 0.3506, 0.3074, 0.9203], ["O", 0.5606, 0.1934, 0.9174], ["O", 0.008, 0.0955, 0.6191], ["O", 0.7518, 0.1131, 0.6288], ["Al", 0.4844, 0.733, 0.6498], ["Al", 0.3077, 0.7263, 0.7919], ["N", 0.695, 0.3421, 0.9622], ["O", 0.7485, 0.8342, 0.7106], ["Al", 0.5372, 0.0048, 0.6929], ["O", 0.0363, 0.9524, 0.713], ["Al", 0.0832, 0.4513, 0.819], ["Si", 0.9409, 0.7395, 0.8421], ["Al", 0.7115, 0.2878, 0.6925], ["N", 0.8615, 0.2006, 0.9535], ["O", 0.3137, 0.7018, 0.8726], ["O", 0.3459, 0.6633, 0.625], ["N", 0.2504, 0.9936, 0.673], ["O", 0.8578, 0.3816, 0.7237], ["Al", 0.4003, 0.0805, 0.937], ["Si", 0.2283, 0.2213, 0.9421], ["Al", 0.9703, 0.7668, 0.7011], ["Al", 0.836, 0.4964, 0.7998], ["Si", 0.3868, 0.4944, 0.8023], ["O", 0.1578, 0.1937, 0.7634], ["O", 0.436, 0.9984, 0.7241], ["Al", 0.1602, 0.6412, 0.8557], ["Al", 0.3714, 0.343, 0.6399], ["N", 0.4868, 0.7538, 0.9147], ["O", 0.5051, 0.5406, 0.8299], ["Si", 0.7754, 0.4695, 0.7327], ["O", 0.9552, 0.1733, 0.7183], ["O", 0.6564, 0.1247, 0.8164], ["Si", 0.4843, 0.3706, 0.7037], ["Al", 0.6877, 0.6578, 0.7077], ["Al", 0.2125, 0.5097, 0.6457], ["N", 0.3455, 0.2235, 0.7205], ["N", 0.741, 0.1329, 0.765], ["O", 0.0805, 0.4246, 0.6754], ["O", 0.0432, 0.513, 0.9612], ["N", 0.5084, 0.5234, 0.7155], ["O", 0.7249, 0.8136, 0.8061], ["Si", 0.8185, 0.6681, 0.8966], ["O", 0.8058, 0.6264, 0.6241], ["Al", 0.7255, 0.2873, 0.8337], ["O", 0.2129, 0.5498, 0.9244], ["Al", 0.8232, 0.2039, 0.7334], ["Al", 0.6708, 0.4769, 0.6452], ["Si", 0.7161, 0.972, 0.6496], ["N", 0.4346, 0.4174, 0.7772], ["N", 0.7636, 0.5063, 0.9123], ["Al", 0.8289, 0.1861, 0.798], ["O", 0.1201, 0.8001, 0.9622], ["O", 0.5036, 0.187, 0.7713], ["Al", 0.7636, 0.7835, 0.948], ["O", 0.1813, 0.6442, 0.8189], ["Al", 0.0981, 0.3074, 0.6986], ["Al", 0.6435, 0.3356, 0.8928], ["Al", 0.1341, 0.0505, 0.8576], ["O", 0.7437, 0.4582, 0.7668], ["O", 0.4386, 0.9012, 0.779], ["Al", 0.3026, 0.3291, 0.7474], ["Al", 0.499, 0.838, 0.9473], ["Al", 0.1117, 0.2272, 0.7946], ["N", 0.1861, 0.8659, 0.6253], ["O", 0.2256, 0.6963, 0.76], ["O", 0.236, 0.4133, 0.7218], ["O", 0.0819, 0.453, 0.8571], ["O", 0.8578, 0.0338, 0.6696], ["Al", 0.894, 0.9923, 0.707], ["Al", 0.9871, 0.5205, 0.6646], ["Al", 0.3815, 0.5811, 0.7087], ["Al", 0.3713, 0.8278, 0.7428], ["N", 0.9457, 0.128, 0.8105], ["N", 0.7898, 0.6426, 0.8618], ["Al", 0.6297, 0.1727, 0.637], ["N", 0.9889, 0.9113, 0.8394], ["O", 0.0769, 0.0968, 0.9294], ["Al", 0.9209, 0.1212, 0.9245], ["Al", 0.576, 0.0748, 0.7825], ["O", 0.5218, 0.4808, 0.6241], ["Al", 0.1314, 0.3479, 0.8761], ["N", 0.1929, 0.2277, 0.8659], ["O", 0.935, 0.9086, 0.9625], ["O", 0.6198, 0.8076, 0.8589], ["N", 0.5614, 0.9045, 0.6661], ["Al", 0.3576, 0.3418, 0.8843], ["Si", 0.3391, 0.6302, 0.8997], ["Al", 0.0917, 0.9339, 0.943], ["Al", 0.0164, 0.0557, 0.6532], ["O", 0.061, 0.7239, 0.8627], ["Al", 0.6805, 0.1843, 0.945], ["O", 0.4289, 0.6669, 0.8017], ["Si", 0.1462, 0.8463, 0.8933], ["O", 0.0273, 0.2903, 0.9081], ["O", 0.3331, 0.7317, 0.9647], ["Al", 0.0698, 0.3912, 0.9399], ["N", 0.8976, 0.3742, 0.8099], ["N", 0.7549, 0.6266, 0.964], ["N", 0.5157, 0.0162, 0.957], ["O", 0.8004, 0.4199, 0.6672], ["N", 0.0559, 0.6976, 0.6776], ["O", 0.4789, 0.0417, 0.6215], ["O", 0.695, 0.619, 0.67], ["O", 0.9823, 0.807, 0.9065], ["Al", 0.626, 0.4955, 0.8454], ["Al", 0.7965, 0.7519, 0.6459], ["Al", 0.6485, 0.8332, 0.8939], ["O", 0.1623, 0.7282, 0.91], ["O", 0.7285, 0.7337, 0.9119], ["O", 0.475, 0.3519, 0.6693], ["O", 0.135, 0.1847, 0.6788], ["N", 0.2113, 0.4053, 0.8068], ["N", 0.682, 0.8222, 0.6303], ["O", 0.4242, 0.7478, 0.719], ["Al", 0.4681, 0.1681, 0.7349], ["O", 0.1765, 0.3228, 0.9597], ["Al", 0.8766, 0.948, 0.8178], ["O", 0.9283, 0.6639, 0.8127], ["Al", 0.5641, 0.364, 0.7843], ["N", 0.6139, 0.339, 0.7175], ["Si", 0.1126, 0.8424, 0.657], ["Al", 0.2034, 0.084, 0.6983], ["O", 0.5675, 0.1588, 0.6709], ["O", 0.3331, 0.1833, 0.6236], ["Al", 0.5794, 0.7334, 0.8265], ["O", 0.0551, 0.5125, 0.6295], ["N", 0.6583, 0.399, 0.8182], ["O", 0.3188, 0.4812, 0.8859], ["O", 0.5282, 0.3822, 0.8744], ["Al", 0.3301, 0.0316, 0.6385], ["O", 0.6604, 0.3322, 0.6232], ["N", 0.9697, 0.872, 0.6595], ["O", 0.7312, 0.2958, 0.869], ["N", 0.2855, 0.1274, 0.9613], ["O", 0.6415, 0.8233, 0.9641], ["Al", 0.1724, 0.6782, 0.9441], ["O", 0.3649, 0.583, 0.6708]]}, "definitions": "The barrier for holes is the channel's valence edge less the insulator's, and that for electrons is the insulator's conduction edge less the channel's. By our own rule, the glass's valence edge passes over one filled level for every 20 anions, which in oxides usually puts it 0.2 to 0.7 eV under the highest, and with nitrogen can put it further. Its conduction edge passes over up to as many empty levels that are spread over fewer than ten atoms.", "run_times": ["r²SCAN and HSE06 on the channel's crystal (4 atoms): 11 s on 16 vCPUs (Intel Xeon).", "melt, quench and vibrations of the glass with PET-MAD, 6 runs (127 atoms): 1,505 to 2,962 s each on 4 vCPUs (AMD EPYC, Intel Xeon).", "r²SCAN relaxation of the glass in the DFT code, 6 runs (127 atoms): 155 to 329 s each on 16 vCPUs (Intel Xeon).", "levels of the glass in the DFT code, once with HSE06 and twice with dielectric-dependent PBE0, 6 runs (127 atoms): 204 to 456 s each on 16 vCPUs (Intel Xeon).", "melt and quench of the insulator on the channel with PET-MAD, 10 runs (312 atoms): 1,148 to 1,841 s each on 16 vCPUs (AMD EPYC).", "r²SCAN relaxation of the stack in the DFT code, 10 runs (402 atoms): 343 to 545 s each on 16 vCPUs (AMD EPYC, Intel Xeon)."]}